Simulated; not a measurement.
{"formula": "Ca3Pd2Ge2", "space_group": "Pbcm", "property": "plasma frequency and Fermi velocity", "method": {"name": "r²SCAN", "program": "The DFT code and BoltzTraP2 26.3.1", "known_error": "In our tests on 28 metals, its plasma frequencies missed the measured ones by 13% in the median and were mostly too high, most of all in the magnets Fe and FeSn, at 1.7 and 2.6 times the measured."}, "notes": ["BoltzTraP2 interpolated the bands from 2941 irreducible k-points. The sums over the Fermi surface are at 300 K, without spin–orbit coupling. The plasma frequency is Drude's, unscreened. All electrons are taken to have one mean free path λ, which isn't calculated. Correlations that make electrons heavier are left out."], "values": {"plasma_frequency_eV": 2.03, "rms_fermi_velocity_1e5_m_per_s": 3.2, "resistivity_times_mean_free_path_1e-16_ohm_m2": 40.7, "lowest_plasma_frequency_eV": 1.07, "highest_plasma_frequency_eV": 2.74, "resistivity_times_mean_free_path_along_best_axis_1e-16_ohm_m2": 24.2, "resistivity_times_mean_free_path_along_worst_axis_1e-16_ohm_m2": 114}, "structure": {"cell": {"a": 5.617, "b": 8.154, "c": 13.493}, "sites": [["Ca", "4d", 0.1474, 0.2463, 0.25], ["Ca", "8e", 0.3638, 0.6133, 0.6043], ["Pd", "8e", 0.1233, 0.5307, 0.0885], ["Ge", "4c", 0.1305, 0.25, 0], ["Ge", "4d", 0.3432, 0.5954, 0.25]], "relaxed_in": "r²SCAN", "starting_structure": "a calculated one from the Alexandria database"}, "ground_state": {"method": "r²SCAN", "program": "dft", "energy_above_hull_meV_per_atom": 0, "magnetic_order": "none"}, "notes_on_the_results": {"notes": ["The plasma frequency is 2.74 eV along b, 1.93 along c and 1.07 along a, with a root mean square of 2.03. On their own k-mesh, these sums have 0.34 states per eV and atom at the Fermi level.", "The resistivity times λ is 24.2 × 10⁻¹⁶ Ω m² along b, 42.3 along c and 114 along a, with a harmonic mean of 40.7."]}, "run_times": {"this_property": ["r²SCAN single point with band energies, 16 runs (28 atoms, 105 k-points): from 40 s (bands at 32 k-points) to 5.0 min (bands at 320 k-points) on 16 vCPUs, summing to 50 min.", "BoltzTraP2, band interpolation and Boltzmann transport, 6 runs (28 atoms, 8 bands): from 2 s (32 irreducible k-points) to 54 s (2,941 irreducible k-points) on 4 vCPUs, summing to 72 s.", "Together these used 13 vCPU-hours."]}}